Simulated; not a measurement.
{"material": "amorphous Nb₂Zr₂O₉ on GaN", "family": "amorphous insulators on GaN and silicon carbide", "design": {"channel": "GaN", "host": "Zr", "guest": "Nb", "share": 0.5, "nitrogen": 0}, "what": "one periodic stack of amorphous Nb₂Zr₂O₉ and GaN(0001), with two interfaces", "formula": "Ga120Nb16Zr16H18N120O81", "method": "Quenched from the melt with the learned potential PET-MAD, and partly relaxed in r²SCAN with the channel's inner planes held. The barriers use this stack's line-up, HSE06 edges for the channel, and dielectric-dependent PBE0 edges for the vibrating glass. The channel is two mirrored halves, whose backs are capped with hydrogen and face each other across a gap.", "check_against_measurements": {"summary": "Barriers for holes were compared with 18 photoemission values from three groups, mostly of simple oxides on GaN. A change of insulator within one group's values was 0.63 eV off, against 1.03 eV for predicting no change, but among the metal oxides alone it was hardly better than predicting no change. Barriers for electrons failed the same check (1.6 eV off, no better than no change), and oxynitrides, the interface's own dipole and the other properties are unchecked.", "properties": {"barrier for holes": {"bar": "missed, with an error in a change of 0.63 eV, where 0.5 was allowed and predicting no change gives 1.03", "least_change_taken_as_resolved": "0.65 eV"}}, "failed": {"barrier for electrons": "an error in a change of 1.63 eV, against a bar of 0.50 and 1.60 for predicting no change"}}, "known_limit": "Against 12 measured cases on GaN and SiC, ten of this method's conduction edges were within about 0.8 eV, as often high as low. MgO's was about 3 eV too low, and that of an oxide of Al and Ti 1.5 eV too high. So a change in the barrier for electrons between insulators was no better than predicting none.", "caveats": ["By our own rule, a cell is partly crystallised if its cations' strongest Bragg peak is over half a perfect crystal's. Glassy ones have 0.15 to 0.4 of it, and some lie between.", "The hybrid's gaps of these glasses can miss those of real films by about 2 eV either way. Silica's is 9.9 eV against a measured 8.9 (Afanas'ev and Stesmans, 2000), and MgO's barriers on GaN are 2.3 eV for holes and 0.1 for electrons, against a measured 1.2 and 2.8 (Supardan and colleagues, 2019)."], "against_photoemission": "This very pair wasn't compared. In the check's ZrO₂ on GaN, the insulator's conduction edge over the channel's valence edge is 0.32 eV below one group's measured value, and the barrier for holes is 0.75 eV above one group's measured value. This design may miss by another amount.", "quench_ps": 13.8, "partly_crystallised": false, "strongest_bragg_peak_of_the_cations": 0.339, "barriers_ev": {"electrons": 0.578, "holes": 1.61}, "r2scan_gap_at_one_k_point_ev": 2.421, "largest_force_left_ev_angstrom": 0.152, "structure_from_learned_potential": {"lattice_angstrom": [[9.567, 5.524, 0.0], [-9.567, 5.524, 0.0], [0.0, 0.0, 48.271]], "sites_fractional": [["Ga", 0.9983, 0.5039, 0.5819], ["Ga", 0.1682, 0.8393, 0.5793], ["Ga", 0.9976, 0.0047, 0.5805], ["Ga", 0.1655, 0.3374, 0.5817], ["Ga", 0.3338, 0.6689, 0.5821], ["Ga", 0.3351, 0.1742, 0.5814], ["Ga", 0.4995, 0.5059, 0.5815], ["Ga", 0.6674, 0.838, 0.5821], ["Ga", 0.4969, 0.0031, 0.5785], ["Ga", 0.667, 0.3388, 0.5812], ["Ga", 0.834, 0.6736, 0.5815], ["Ga", 0.8283, 0.1713, 0.5832], ["N", 0.1677, 0.6705, 0.5686], ["N", 0.3322, 0.0068, 0.567], ["N", 0.166, 0.1708, 0.5685], ["N", 0.3324, 0.5026, 0.5677], ["N", 0.4993, 0.8359, 0.5683], ["N", 0.502, 0.3404, 0.5678], ["N", 0.6671, 0.671, 0.5681], ["N", 0.8314, 0.0069, 0.5687], ["N", 0.6652, 0.1716, 0.5674], ["N", 0.8319, 0.5058, 0.5679], ["N", 0.9992, 0.8374, 0.5673], ["N", 0.9968, 0.335, 0.569], ["Ga", 0.1669, 0.6665, 0.5278], ["Ga", 0.3331, 0.0014, 0.5269], ["Ga", 0.1669, 0.1674, 0.5278], ["Ga", 0.3334, 0.5001, 0.5277], ["Ga", 0.4999, 0.8328, 0.5277], ["Ga", 0.5007, 0.3346, 0.5277], ["Ga", 0.6668, 0.6669, 0.5278], ["Ga", 0.8327, 0.0012, 0.528], ["Ga", 0.6675, 0.1681, 0.5274], ["Ga", 0.833, 0.5008, 0.5277], ["Ga", 0.9992, 0.8333, 0.5272], ["Ga", 0.9992, 0.3331, 0.5282], ["N", 0.0, 0.5, 0.5142], ["N", 0.1667, 0.8333, 0.5142], ["N", 0.0, 0.0, 0.5142], ["N", 0.1667, 0.3333, 0.5142], ["N", 0.3333, 0.6667, 0.5142], ["N", 0.3333, 0.1667, 0.5142], ["N", 0.5, 0.5, 0.5142], ["N", 0.6667, 0.8333, 0.5142], ["N", 0.5, 0.0, 0.5142], ["N", 0.6667, 0.3333, 0.5142], ["N", 0.8333, 0.6667, 0.5142], ["N", 0.8333, 0.1667, 0.5142], ["Ga", 0.0, 0.5, 0.4736], ["Ga", 0.1667, 0.8333, 0.4736], ["Ga", 0.0, 0.0, 0.4736], ["Ga", 0.1667, 0.3333, 0.4736], ["Ga", 0.3333, 0.6667, 0.4736], ["Ga", 0.3333, 0.1667, 0.4736], ["Ga", 0.5, 0.5, 0.4736], ["Ga", 0.6667, 0.8333, 0.4736], ["Ga", 0.5, 0.0, 0.4736], ["Ga", 0.6667, 0.3333, 0.4736], ["Ga", 0.8333, 0.6667, 0.4736], ["Ga", 0.8333, 0.1667, 0.4736], ["N", 0.1667, 0.6667, 0.4604], ["N", 0.3333, 1.0, 0.4604], ["N", 0.1667, 0.1667, 0.4604], ["N", 0.3333, 0.5, 0.4604], ["N", 0.5, 0.8333, 0.4604], ["N", 0.5, 0.3333, 0.4604], ["N", 0.6667, 0.6667, 0.4604], ["N", 0.8333, 1.0, 0.4604], ["N", 0.6667, 0.1667, 0.4604], ["N", 0.8333, 0.5, 0.4604], ["N", 0.0, 0.8333, 0.4604], ["N", 1.0, 0.3333, 0.4604], ["Ga", 0.1667, 0.6667, 0.4198], ["Ga", 0.3333, 1.0, 0.4198], ["Ga", 0.1667, 0.1667, 0.4198], ["Ga", 0.3333, 0.5, 0.4198], ["Ga", 0.5, 0.8333, 0.4198], ["Ga", 0.5, 0.3333, 0.4198], ["Ga", 0.6667, 0.6667, 0.4198], ["Ga", 0.8333, 1.0, 0.4198], ["Ga", 0.6667, 0.1667, 0.4198], ["Ga", 0.8333, 0.5, 0.4198], ["Ga", 0.0, 0.8333, 0.4198], ["Ga", 1.0, 0.3333, 0.4198], ["N", 0.0, 0.5, 0.4066], ["N", 0.1667, 0.8333, 0.4066], ["N", 0.0, 0.0, 0.4066], ["N", 0.1667, 0.3333, 0.4066], ["N", 0.3333, 0.6667, 0.4066], ["N", 0.3333, 0.1667, 0.4066], ["N", 0.5, 0.5, 0.4066], ["N", 0.6667, 0.8333, 0.4066], ["N", 0.5, 0.0, 0.4066], ["N", 0.6667, 0.3333, 0.4066], ["N", 0.8333, 0.6667, 0.4066], ["N", 0.8333, 0.1667, 0.4066], ["Ga", 0.0, 0.5, 0.366], ["Ga", 0.1667, 0.8333, 0.366], ["Ga", 0.0, 0.0, 0.366], ["Ga", 0.1667, 0.3333, 0.366], ["Ga", 0.3333, 0.6667, 0.366], ["Ga", 0.3333, 0.1667, 0.366], ["Ga", 0.5, 0.5, 0.366], ["Ga", 0.6667, 0.8333, 0.366], ["Ga", 0.5, 0.0, 0.366], ["Ga", 0.6667, 0.3333, 0.366], ["Ga", 0.8333, 0.6667, 0.366], ["Ga", 0.8333, 0.1667, 0.366], ["N", 0.1667, 0.6667, 0.3528], ["N", 0.3333, 1.0, 0.3528], ["N", 0.1667, 0.1667, 0.3528], ["N", 0.3333, 0.5, 0.3528], ["N", 0.5, 0.8333, 0.3528], ["N", 0.5, 0.3333, 0.3528], ["N", 0.6667, 0.6667, 0.3528], ["N", 0.8333, 1.0, 0.3528], ["N", 0.6667, 0.1667, 0.3528], ["N", 0.8333, 0.5, 0.3528], ["N", 0.0, 0.8333, 0.3528], ["N", 1.0, 0.3333, 0.3528], ["H", 0.3333, 1.0, 0.3316], ["H", 0.1667, 0.1667, 0.3316], ["H", 0.3333, 0.5, 0.3316], ["H", 0.5, 0.8333, 0.3316], ["H", 0.6667, 0.6667, 0.3316], ["H", 0.6667, 0.1667, 0.3316], ["H", 0.8333, 0.5, 0.3316], ["H", 0.0, 0.8333, 0.3316], ["H", 1.0, 0.3333, 0.3316], ["Ga", 0.9924, 0.49, 0.9997], ["Ga", 0.1615, 0.8332, 0.0035], ["Ga", 0.9953, 0.9965, 0.9993], ["Ga", 0.1616, 0.3298, 0.0007], ["Ga", 0.3265, 0.6641, 0.0007], ["Ga", 0.3281, 0.1649, 0.9996], ["Ga", 0.4926, 0.495, 0.9985], ["Ga", 0.6637, 0.8287, 0.0], ["Ga", 0.4938, 0.9971, 0.0002], ["Ga", 0.6629, 0.3293, 0.9988], ["Ga", 0.8332, 0.6605, 0.9987], ["Ga", 0.8276, 0.1592, 0.0018], ["N", 0.1581, 0.6605, 0.0133], ["N", 0.3305, 0.0015, 0.0146], ["N", 0.1617, 0.1628, 0.013], ["N", 0.3284, 0.498, 0.0132], ["N", 0.4972, 0.8307, 0.0129], ["N", 0.4964, 0.3321, 0.0126], ["N", 0.6634, 0.6602, 0.0116], ["N", 0.828, 0.9922, 0.014], ["N", 0.6617, 0.1626, 0.0133], ["N", 0.8286, 0.4932, 0.0132], ["N", 0.9924, 0.8301, 0.0136], ["N", 0.9958, 0.3279, 0.0141], ["Ga", 0.1653, 0.665, 0.0539], ["Ga", 0.3338, 0.0013, 0.0543], ["Ga", 0.1661, 0.1658, 0.0535], ["Ga", 0.3332, 0.4997, 0.0536], ["Ga", 0.5003, 0.8335, 0.0536], ["Ga", 0.4999, 0.3335, 0.0532], ["Ga", 0.6664, 0.6654, 0.0529], ["Ga", 0.8329, 0.9987, 0.054], ["Ga", 0.6659, 0.1666, 0.0536], ["Ga", 0.8326, 0.499, 0.0534], ["Ga", 0.9981, 0.833, 0.0539], ["Ga", 0.9998, 0.333, 0.0541], ["N", 0.0, 0.5, 0.0671], ["N", 0.1667, 0.8333, 0.0671], ["N", 0.0, 0.0, 0.0671], ["N", 0.1667, 0.3333, 0.0671], ["N", 0.3333, 0.6667, 0.0671], ["N", 0.3333, 0.1667, 0.0671], ["N", 0.5, 0.5, 0.0671], ["N", 0.6667, 0.8333, 0.0671], ["N", 0.5, 0.0, 0.0671], ["N", 0.6667, 0.3333, 0.0671], ["N", 0.8333, 0.6667, 0.0671], ["N", 0.8333, 0.1667, 0.0671], ["Ga", 0.0, 0.5, 0.1076], ["Ga", 0.1667, 0.8333, 0.1076], ["Ga", 0.0, 0.0, 0.1076], ["Ga", 0.1667, 0.3333, 0.1076], ["Ga", 0.3333, 0.6667, 0.1076], ["Ga", 0.3333, 0.1667, 0.1076], ["Ga", 0.5, 0.5, 0.1076], ["Ga", 0.6667, 0.8333, 0.1076], ["Ga", 0.5, 0.0, 0.1076], ["Ga", 0.6667, 0.3333, 0.1076], ["Ga", 0.8333, 0.6667, 0.1076], ["Ga", 0.8333, 0.1667, 0.1076], ["N", 0.1667, 0.6667, 0.1209], ["N", 0.3333, 1.0, 0.1209], ["N", 0.1667, 0.1667, 0.1209], ["N", 0.3333, 0.5, 0.1209], ["N", 0.5, 0.8333, 0.1209], ["N", 0.5, 0.3333, 0.1209], ["N", 0.6667, 0.6667, 0.1209], ["N", 0.8333, 1.0, 0.1209], ["N", 0.6667, 0.1667, 0.1209], ["N", 0.8333, 0.5, 0.1209], ["N", 0.0, 0.8333, 0.1209], ["N", 1.0, 0.3333, 0.1209], ["Ga", 0.1667, 0.6667, 0.1614], ["Ga", 0.3333, 1.0, 0.1614], ["Ga", 0.1667, 0.1667, 0.1614], ["Ga", 0.3333, 0.5, 0.1614], ["Ga", 0.5, 0.8333, 0.1614], ["Ga", 0.5, 0.3333, 0.1614], ["Ga", 0.6667, 0.6667, 0.1614], ["Ga", 0.8333, 1.0, 0.1614], ["Ga", 0.6667, 0.1667, 0.1614], ["Ga", 0.8333, 0.5, 0.1614], ["Ga", 0.0, 0.8333, 0.1614], ["Ga", 1.0, 0.3333, 0.1614], ["N", 0.0, 0.5, 0.1747], ["N", 0.1667, 0.8333, 0.1747], ["N", 0.0, 0.0, 0.1747], ["N", 0.1667, 0.3333, 0.1747], ["N", 0.3333, 0.6667, 0.1747], ["N", 0.3333, 0.1667, 0.1747], ["N", 0.5, 0.5, 0.1747], ["N", 0.6667, 0.8333, 0.1747], ["N", 0.5, 0.0, 0.1747], ["N", 0.6667, 0.3333, 0.1747], ["N", 0.8333, 0.6667, 0.1747], ["N", 0.8333, 0.1667, 0.1747], ["Ga", 0.0, 0.5, 0.2152], ["Ga", 0.1667, 0.8333, 0.2152], ["Ga", 0.0, 0.0, 0.2152], ["Ga", 0.1667, 0.3333, 0.2152], ["Ga", 0.3333, 0.6667, 0.2152], ["Ga", 0.3333, 0.1667, 0.2152], ["Ga", 0.5, 0.5, 0.2152], ["Ga", 0.6667, 0.8333, 0.2152], ["Ga", 0.5, 0.0, 0.2152], ["Ga", 0.6667, 0.3333, 0.2152], ["Ga", 0.8333, 0.6667, 0.2152], ["Ga", 0.8333, 0.1667, 0.2152], ["N", 0.1667, 0.6667, 0.2285], ["N", 0.3333, 1.0, 0.2285], ["N", 0.1667, 0.1667, 0.2285], ["N", 0.3333, 0.5, 0.2285], ["N", 0.5, 0.8333, 0.2285], ["N", 0.5, 0.3333, 0.2285], ["N", 0.6667, 0.6667, 0.2285], ["N", 0.8333, 1.0, 0.2285], ["N", 0.6667, 0.1667, 0.2285], ["N", 0.8333, 0.5, 0.2285], ["N", 0.0, 0.8333, 0.2285], ["N", 1.0, 0.3333, 0.2285], ["H", 0.3333, 1.0, 0.2496], ["H", 0.1667, 0.1667, 0.2496], ["H", 0.3333, 0.5, 0.2496], ["H", 0.5, 0.8333, 0.2496], ["H", 0.6667, 0.6667, 0.2496], ["H", 0.6667, 0.1667, 0.2496], ["H", 0.8333, 0.5, 0.2496], ["H", 0.0, 0.8333, 0.2496], ["H", 1.0, 0.3333, 0.2496], ["O", 0.1932, 0.4673, 0.7785], ["Zr", 0.3038, 0.3299, 0.9344], ["O", 0.6122, 0.1932, 0.9054], ["O", 0.9479, 0.8518, 0.7766], ["Zr", 0.4877, 0.1631, 0.9399], ["O", 0.8045, 0.8616, 0.856], ["O", 0.3312, 0.0039, 0.8039], ["Nb", 0.2189, 0.6373, 0.7626], ["O", 0.6717, 0.8233, 0.6194], ["O", 0.0182, 0.7443, 0.7168], ["O", 0.3821, 0.513, 0.8183], ["O", 0.0858, 0.8813, 0.8206], ["Nb", 0.1032, 0.2218, 0.8667], ["O", 0.3374, 0.965, 0.9142], ["Zr", 0.9735, 0.275, 0.9391], ["O", 0.5886, 0.9167, 0.8045], ["O", 0.3101, 0.844, 0.761], ["Zr", 0.7253, 0.9703, 0.8388], ["O", 0.8929, 0.1632, 0.8606], ["O", 0.3352, 0.6503, 0.6199], ["O", 0.3285, 0.6863, 0.8717], ["O", 0.1097, 0.283, 0.8272], ["Zr", 0.0823, 0.6174, 0.6907], ["Zr", 0.8781, 0.8065, 0.8209], ["O", 0.1296, 0.0737, 0.8607], ["O", 0.0017, 0.7059, 0.6626], ["O", 0.4428, 0.815, 0.9194], ["Nb", 0.9146, 0.009, 0.7667], ["O", 0.3811, 0.3379, 0.7703], ["O", 0.2782, 0.9061, 0.859], ["O", 0.2932, 0.797, 0.6841], ["Nb", 0.7646, 0.6846, 0.883], ["O", 0.1706, 0.871, 0.6173], ["O", 0.3531, 0.5081, 0.9125], ["O", 0.0975, 0.9732, 0.6728], ["Zr", 0.5344, 0.948, 0.7647], ["O", 0.9446, 0.9671, 0.7279], ["O", 0.2815, 0.368, 0.8671], ["O", 0.8589, 0.6716, 0.8521], ["O", 0.5982, 0.0078, 0.6689], ["Nb", 0.3792, 0.1688, 0.7765], ["O", 0.8684, 0.9864, 0.8084], ["O", 0.6181, 0.0175, 0.868], ["O", 0.3358, 0.1918, 0.9609], ["O", 0.6819, 0.692, 0.8004], ["O", 0.2287, 0.0443, 0.7568], ["Nb", 0.5176, 0.6908, 0.806], ["Nb", 0.0332, 0.8684, 0.638], ["O", 0.2791, 0.1914, 0.8107], ["Nb", 0.4789, 0.3402, 0.6457], ["O", 0.9707, 0.5064, 0.6185], ["Nb", 0.2761, 0.8152, 0.9404], ["Zr", 0.1432, 0.8615, 0.781], ["O", 0.5006, 0.5167, 0.6204], ["O", 0.3621, 0.2178, 0.6184], ["O", 0.6634, 0.8132, 0.9602], ["O", 0.3307, 0.6869, 0.9623], ["Zr", 0.6526, 0.6909, 0.647], ["O", 0.1102, 0.6781, 0.9228], ["Nb", 0.2706, 0.0438, 0.8396], ["Nb", 0.2218, 0.3296, 0.7959], ["O", 0.4941, 0.6938, 0.6703], ["Zr", 0.8322, 0.9372, 0.9354], ["O", 0.1781, 0.521, 0.6695], ["Nb", 0.9665, 0.8607, 0.7002], ["Nb", 0.4725, 0.8394, 0.6872], ["O", 0.1542, 0.3249, 0.9619], ["Zr", 0.5789, 0.3404, 0.8792], ["O", 0.6467, 0.3096, 0.9609], ["O", 0.5498, 0.7561, 0.8436], ["O", 0.0809, 0.6544, 0.7816], ["O", 0.7425, 0.3211, 0.8618], ["O", 0.4368, 0.1914, 0.8544], ["O", 0.483, 0.0173, 0.6168], ["O", 0.7605, 0.5279, 0.9033], ["O", 0.9923, 0.9876, 0.6185], ["O", 0.8494, 0.6965, 0.6213], ["O", 0.7782, 0.1666, 0.6208], ["Zr", 0.8445, 0.5124, 0.6454], ["O", 0.0685, 0.1849, 0.7727], ["O", 0.3588, 0.3859, 0.6642], ["O", 0.9015, 0.4555, 0.6795], ["O", 0.971, 0.4451, 0.9614], ["O", 0.1083, 0.2427, 0.9089], ["O", 0.4298, 0.7101, 0.7729], ["O", 0.5275, 0.2163, 0.6635], ["O", 0.1716, 0.3595, 0.6198], ["Zr", 0.9096, 0.5484, 0.9335], ["O", 0.8773, 0.8208, 0.9095], ["O", 0.6578, 0.5086, 0.6583], ["O", 0.8618, 0.639, 0.962], ["O", 0.6632, 0.335, 0.6205], ["O", 0.5274, 0.1316, 0.7662], ["O", 0.4613, 0.9958, 0.9627], ["O", 0.439, 0.2898, 0.9117], ["O", 0.4554, 0.4966, 0.9603], ["O", 0.5814, 0.5175, 0.8664], ["O", 0.8275, 0.0937, 0.9139], ["Nb", 0.6175, 0.1356, 0.6398], ["O", 0.7505, 0.007, 0.7594], ["Zr", 0.4174, 0.8837, 0.8817], ["Zr", 0.4846, 0.6727, 0.9368], ["Zr", 0.4236, 0.5755, 0.8708], ["O", 0.1571, 0.5838, 0.7276], ["O", 0.1788, 0.853, 0.9662], ["O", 0.5204, 0.8765, 0.724], ["O", 0.9815, 0.9942, 0.9613], ["Nb", 0.2861, 0.4988, 0.6439], ["O", 0.6031, 0.7084, 0.9001], ["Nb", 0.7751, 0.2101, 0.8855], ["O", 0.8106, 0.7919, 0.6767], ["O", 0.903, 0.3632, 0.9096], ["O", 0.8367, 0.1384, 0.9645]]}, "structure_after_r2scan": {"lattice_angstrom": [[9.567, 5.524, 0.0], [-9.567, 5.524, 0.0], [0.0, 0.0, 48.271]], "sites_fractional": [["Ga", 0.0016, 0.503, 0.5816], ["Ga", 0.1708, 0.8376, 0.579], ["Ga", 0.0012, 0.0036, 0.5806], ["Ga", 0.1688, 0.3366, 0.5815], ["Ga", 0.337, 0.6674, 0.5822], ["Ga", 0.3385, 0.1735, 0.5814], ["Ga", 0.5029, 0.5044, 0.5814], ["Ga", 0.67, 0.8365, 0.582], ["Ga", 0.4998, 0.0023, 0.5784], ["Ga", 0.6697, 0.337, 0.5812], ["Ga", 0.8372, 0.6722, 0.5814], ["Ga", 0.8317, 0.1703, 0.5827], ["N", 0.1711, 0.6694, 0.5684], ["N", 0.3349, 0.006, 0.5671], ["N", 0.1693, 0.1699, 0.5685], ["N", 0.3358, 0.5016, 0.5677], ["N", 0.5021, 0.835, 0.5684], ["N", 0.5049, 0.3393, 0.5678], ["N", 0.6701, 0.67, 0.5681], ["N", 0.8349, 0.0055, 0.5687], ["N", 0.6679, 0.1704, 0.5673], ["N", 0.8347, 0.5046, 0.568], ["N", 0.0018, 0.8364, 0.5673], ["N", 0.0002, 0.3343, 0.5689], ["Ga", 0.1674, 0.6664, 0.5277], ["Ga", 0.3335, 0.0014, 0.5269], ["Ga", 0.1672, 0.1674, 0.5278], ["Ga", 0.3338, 0.5001, 0.5276], ["Ga", 0.5002, 0.8327, 0.5277], ["Ga", 0.5011, 0.3346, 0.5276], ["Ga", 0.6671, 0.6668, 0.5277], ["Ga", 0.8332, 0.001, 0.528], ["Ga", 0.6676, 0.1679, 0.5272], ["Ga", 0.8332, 0.5007, 0.5277], ["Ga", 0.9995, 0.8333, 0.5272], ["Ga", 0.9998, 0.3331, 0.5281], ["N", 0.0, 0.5, 0.5142], ["N", 0.1667, 0.8333, 0.5142], ["N", 0.0, 0.0, 0.5142], ["N", 0.1667, 0.3333, 0.5142], ["N", 0.3333, 0.6667, 0.5142], ["N", 0.3333, 0.1667, 0.5142], ["N", 0.5, 0.5, 0.5142], ["N", 0.6667, 0.8333, 0.5142], ["N", 0.5, 0.0, 0.5142], ["N", 0.6667, 0.3333, 0.5142], ["N", 0.8333, 0.6667, 0.5142], ["N", 0.8333, 0.1667, 0.5142], ["Ga", 0.0, 0.5, 0.4736], ["Ga", 0.1667, 0.8333, 0.4736], ["Ga", 0.0, 0.0, 0.4736], ["Ga", 0.1667, 0.3333, 0.4736], ["Ga", 0.3333, 0.6667, 0.4736], ["Ga", 0.3333, 0.1667, 0.4736], ["Ga", 0.5, 0.5, 0.4736], ["Ga", 0.6667, 0.8333, 0.4736], ["Ga", 0.5, 0.0, 0.4736], ["Ga", 0.6667, 0.3333, 0.4736], ["Ga", 0.8333, 0.6667, 0.4736], ["Ga", 0.8333, 0.1667, 0.4736], ["N", 0.1667, 0.6667, 0.4604], ["N", 0.3333, 1.0, 0.4604], ["N", 0.1667, 0.1667, 0.4604], ["N", 0.3333, 0.5, 0.4604], ["N", 0.5, 0.8333, 0.4604], ["N", 0.5, 0.3333, 0.4604], ["N", 0.6667, 0.6667, 0.4604], ["N", 0.8333, 1.0, 0.4604], ["N", 0.6667, 0.1667, 0.4604], ["N", 0.8333, 0.5, 0.4604], ["N", 0.0, 0.8333, 0.4604], ["N", 1.0, 0.3333, 0.4604], ["Ga", 0.1667, 0.6667, 0.4198], ["Ga", 0.3333, 1.0, 0.4198], ["Ga", 0.1667, 0.1667, 0.4198], ["Ga", 0.3333, 0.5, 0.4198], ["Ga", 0.5, 0.8333, 0.4198], ["Ga", 0.5, 0.3333, 0.4198], ["Ga", 0.6667, 0.6667, 0.4198], ["Ga", 0.8333, 1.0, 0.4198], ["Ga", 0.6667, 0.1667, 0.4198], ["Ga", 0.8333, 0.5, 0.4198], ["Ga", 0.0, 0.8333, 0.4198], ["Ga", 1.0, 0.3333, 0.4198], ["N", 0.0, 0.5, 0.4066], ["N", 0.1667, 0.8333, 0.4066], ["N", 0.0, 0.0, 0.4066], ["N", 0.1667, 0.3333, 0.4066], ["N", 0.3333, 0.6667, 0.4066], ["N", 0.3333, 0.1667, 0.4066], ["N", 0.5, 0.5, 0.4066], ["N", 0.6667, 0.8333, 0.4066], ["N", 0.5, 0.0, 0.4066], ["N", 0.6667, 0.3333, 0.4066], ["N", 0.8333, 0.6667, 0.4066], ["N", 0.8333, 0.1667, 0.4066], ["Ga", 0.0, 0.5, 0.366], ["Ga", 0.1667, 0.8333, 0.366], ["Ga", 0.0, 0.0, 0.366], ["Ga", 0.1667, 0.3333, 0.366], ["Ga", 0.3333, 0.6667, 0.366], ["Ga", 0.3333, 0.1667, 0.366], ["Ga", 0.5, 0.5, 0.366], ["Ga", 0.6667, 0.8333, 0.366], ["Ga", 0.5, 0.0, 0.366], ["Ga", 0.6667, 0.3333, 0.366], ["Ga", 0.8333, 0.6667, 0.366], ["Ga", 0.8333, 0.1667, 0.366], ["N", 0.1667, 0.6667, 0.3528], ["N", 0.3333, 1.0, 0.3528], ["N", 0.1667, 0.1667, 0.3528], ["N", 0.3333, 0.5, 0.3528], ["N", 0.5, 0.8333, 0.3528], ["N", 0.5, 0.3333, 0.3528], ["N", 0.6667, 0.6667, 0.3528], ["N", 0.8333, 1.0, 0.3528], ["N", 0.6667, 0.1667, 0.3528], ["N", 0.8333, 0.5, 0.3528], ["N", 0.0, 0.8333, 0.3528], ["N", 1.0, 0.3333, 0.3528], ["H", 0.3333, 1.0, 0.3316], ["H", 0.1667, 0.1667, 0.3316], ["H", 0.3333, 0.5, 0.3316], ["H", 0.5, 0.8333, 0.3316], ["H", 0.6667, 0.6667, 0.3316], ["H", 0.6667, 0.1667, 0.3316], ["H", 0.8333, 0.5, 0.3316], ["H", 0.0, 0.8333, 0.3316], ["H", 1.0, 0.3333, 0.3316], ["Ga", 0.9962, 0.4905, 0.9996], ["Ga", 0.164, 0.8334, 0.0035], ["Ga", 0.9967, 0.9975, 0.9985], ["Ga", 0.1655, 0.3309, 0.0006], ["Ga", 0.3301, 0.6649, 0.0007], ["Ga", 0.331, 0.1658, 0.9996], ["Ga", 0.4964, 0.4973, 0.9989], ["Ga", 0.6686, 0.8312, 0.9998], ["Ga", 0.4964, 0.9971, 0.0008], ["Ga", 0.6654, 0.3295, 0.9987], ["Ga", 0.8361, 0.6607, 0.9983], ["Ga", 0.8293, 0.1614, 0.0023], ["N", 0.1618, 0.6613, 0.0133], ["N", 0.3322, 0.002, 0.0145], ["N", 0.164, 0.163, 0.0127], ["N", 0.3315, 0.4988, 0.0132], ["N", 0.5007, 0.831, 0.0129], ["N", 0.4992, 0.3332, 0.0125], ["N", 0.6673, 0.6617, 0.0117], ["N", 0.8314, 0.9947, 0.0139], ["N", 0.663, 0.1636, 0.0137], ["N", 0.8318, 0.4938, 0.013], ["N", 0.9949, 0.8312, 0.0132], ["N", 0.9996, 0.3289, 0.0141], ["Ga", 0.1657, 0.6651, 0.0539], ["Ga", 0.3339, 0.0014, 0.0543], ["Ga", 0.1662, 0.1657, 0.0534], ["Ga", 0.3333, 0.4998, 0.0537], ["Ga", 0.5007, 0.8335, 0.0536], ["Ga", 0.5003, 0.3335, 0.0531], ["Ga", 0.6671, 0.6657, 0.0529], ["Ga", 0.8333, 0.9989, 0.0539], ["Ga", 0.666, 0.1668, 0.0538], ["Ga", 0.833, 0.4991, 0.0533], ["Ga", 0.9981, 0.8332, 0.0536], ["Ga", 0.0004, 0.3333, 0.0541], ["N", 0.0, 0.5, 0.0671], ["N", 0.1667, 0.8333, 0.0671], ["N", 0.0, 0.0, 0.0671], ["N", 0.1667, 0.3333, 0.0671], ["N", 0.3333, 0.6667, 0.0671], ["N", 0.3333, 0.1667, 0.0671], ["N", 0.5, 0.5, 0.0671], ["N", 0.6667, 0.8333, 0.0671], ["N", 0.5, 0.0, 0.0671], ["N", 0.6667, 0.3333, 0.0671], ["N", 0.8333, 0.6667, 0.0671], ["N", 0.8333, 0.1667, 0.0671], ["Ga", 0.0, 0.5, 0.1076], ["Ga", 0.1667, 0.8333, 0.1076], ["Ga", 0.0, 0.0, 0.1076], ["Ga", 0.1667, 0.3333, 0.1076], ["Ga", 0.3333, 0.6667, 0.1076], ["Ga", 0.3333, 0.1667, 0.1076], ["Ga", 0.5, 0.5, 0.1076], ["Ga", 0.6667, 0.8333, 0.1076], ["Ga", 0.5, 0.0, 0.1076], ["Ga", 0.6667, 0.3333, 0.1076], ["Ga", 0.8333, 0.6667, 0.1076], ["Ga", 0.8333, 0.1667, 0.1076], ["N", 0.1667, 0.6667, 0.1209], ["N", 0.3333, 1.0, 0.1209], ["N", 0.1667, 0.1667, 0.1209], ["N", 0.3333, 0.5, 0.1209], ["N", 0.5, 0.8333, 0.1209], ["N", 0.5, 0.3333, 0.1209], ["N", 0.6667, 0.6667, 0.1209], ["N", 0.8333, 1.0, 0.1209], ["N", 0.6667, 0.1667, 0.1209], ["N", 0.8333, 0.5, 0.1209], ["N", 0.0, 0.8333, 0.1209], ["N", 1.0, 0.3333, 0.1209], ["Ga", 0.1667, 0.6667, 0.1614], ["Ga", 0.3333, 1.0, 0.1614], ["Ga", 0.1667, 0.1667, 0.1614], ["Ga", 0.3333, 0.5, 0.1614], ["Ga", 0.5, 0.8333, 0.1614], ["Ga", 0.5, 0.3333, 0.1614], ["Ga", 0.6667, 0.6667, 0.1614], ["Ga", 0.8333, 1.0, 0.1614], ["Ga", 0.6667, 0.1667, 0.1614], ["Ga", 0.8333, 0.5, 0.1614], ["Ga", 0.0, 0.8333, 0.1614], ["Ga", 1.0, 0.3333, 0.1614], ["N", 0.0, 0.5, 0.1747], ["N", 0.1667, 0.8333, 0.1747], ["N", 0.0, 0.0, 0.1747], ["N", 0.1667, 0.3333, 0.1747], ["N", 0.3333, 0.6667, 0.1747], ["N", 0.3333, 0.1667, 0.1747], ["N", 0.5, 0.5, 0.1747], ["N", 0.6667, 0.8333, 0.1747], ["N", 0.5, 0.0, 0.1747], ["N", 0.6667, 0.3333, 0.1747], ["N", 0.8333, 0.6667, 0.1747], ["N", 0.8333, 0.1667, 0.1747], ["Ga", 0.0, 0.5, 0.2152], ["Ga", 0.1667, 0.8333, 0.2152], ["Ga", 0.0, 0.0, 0.2152], ["Ga", 0.1667, 0.3333, 0.2152], ["Ga", 0.3333, 0.6667, 0.2152], ["Ga", 0.3333, 0.1667, 0.2152], ["Ga", 0.5, 0.5, 0.2152], ["Ga", 0.6667, 0.8333, 0.2152], ["Ga", 0.5, 0.0, 0.2152], ["Ga", 0.6667, 0.3333, 0.2152], ["Ga", 0.8333, 0.6667, 0.2152], ["Ga", 0.8333, 0.1667, 0.2152], ["N", 0.1667, 0.6667, 0.2285], ["N", 0.3333, 1.0, 0.2285], ["N", 0.1667, 0.1667, 0.2285], ["N", 0.3333, 0.5, 0.2285], ["N", 0.5, 0.8333, 0.2285], ["N", 0.5, 0.3333, 0.2285], ["N", 0.6667, 0.6667, 0.2285], ["N", 0.8333, 1.0, 0.2285], ["N", 0.6667, 0.1667, 0.2285], ["N", 0.8333, 0.5, 0.2285], ["N", 0.0, 0.8333, 0.2285], ["N", 1.0, 0.3333, 0.2285], ["H", 0.3333, 1.0, 0.2496], ["H", 0.1667, 0.1667, 0.2496], ["H", 0.3333, 0.5, 0.2496], ["H", 0.5, 0.8333, 0.2496], ["H", 0.6667, 0.6667, 0.2496], ["H", 0.6667, 0.1667, 0.2496], ["H", 0.8333, 0.5, 0.2496], ["H", 0.0, 0.8333, 0.2496], ["H", 1.0, 0.3333, 0.2496], ["O", 0.2135, 0.4592, 0.7782], ["Zr", 0.3188, 0.3352, 0.9344], ["O", 0.6112, 0.1675, 0.9048], ["O", 0.9724, 0.8429, 0.7772], ["Zr", 0.4933, 0.1592, 0.9404], ["O", 0.833, 0.8637, 0.8566], ["O", 0.3532, 0.0037, 0.8048], ["Nb", 0.2393, 0.6289, 0.7626], ["O", 0.6798, 0.8199, 0.6192], ["O", 0.0349, 0.7335, 0.7166], ["O", 0.401, 0.5057, 0.8186], ["O", 0.1061, 0.8864, 0.8222], ["Nb", 0.1025, 0.2267, 0.8672], ["O", 0.3407, 0.9651, 0.9155], ["Zr", 0.9783, 0.2628, 0.9403], ["O", 0.6047, 0.8997, 0.8035], ["O", 0.3333, 0.8362, 0.7628], ["Zr", 0.7392, 0.9577, 0.838], ["O", 0.9057, 0.1626, 0.8598], ["O", 0.3459, 0.6452, 0.6198], ["O", 0.3747, 0.7187, 0.8708], ["O", 0.1287, 0.2587, 0.8245], ["Zr", 0.0968, 0.6098, 0.6903], ["Zr", 0.8965, 0.7971, 0.8206], ["O", 0.168, 0.1027, 0.8616], ["O", 0.0129, 0.7003, 0.6628], ["O", 0.4542, 0.8191, 0.92], ["Nb", 0.935, 0.9957, 0.7662], ["O", 0.3984, 0.3247, 0.7681], ["O", 0.3002, 0.9165, 0.8596], ["O", 0.3069, 0.7907, 0.6832], ["Nb", 0.7846, 0.6889, 0.8832], ["O", 0.1726, 0.8593, 0.6172], ["O", 0.3874, 0.5158, 0.91], ["O", 0.1168, 0.9666, 0.6729], ["Zr", 0.5558, 0.9382, 0.7635], ["O", 0.9618, 0.952, 0.7276], ["O", 0.2236, 0.4138, 0.8651], ["O", 0.8564, 0.6529, 0.8506], ["O", 0.6094, 0.0003, 0.668], ["Nb", 0.4047, 0.1608, 0.7759], ["O", 0.8824, 0.9735, 0.8076], ["O", 0.6382, 0.0143, 0.8664], ["O", 0.3425, 0.1915, 0.9607], ["O", 0.7025, 0.6793, 0.7982], ["O", 0.2503, 0.0323, 0.7575], ["Nb", 0.5399, 0.6794, 0.804], ["Nb", 0.0402, 0.8639, 0.6382], ["O", 0.3191, 0.2, 0.8104], ["Nb", 0.4908, 0.3348, 0.6456], ["O", 0.9797, 0.5035, 0.6184], ["Nb", 0.2816, 0.8104, 0.9406], ["Zr", 0.1694, 0.8566, 0.7831], ["O", 0.5111, 0.5125, 0.6204], ["O", 0.3714, 0.2128, 0.6186], ["O", 0.6738, 0.8151, 0.9606], ["O", 0.3385, 0.6852, 0.9622], ["Zr", 0.6679, 0.6882, 0.6463], ["O", 0.1206, 0.6735, 0.9221], ["Nb", 0.2911, 0.0545, 0.8406], ["Nb", 0.2408, 0.317, 0.7942], ["O", 0.5084, 0.6878, 0.6698], ["Zr", 0.8379, 0.9131, 0.9317], ["O", 0.1929, 0.5142, 0.6694], ["Nb", 0.9853, 0.8504, 0.6995], ["Nb", 0.4859, 0.8327, 0.6863], ["O", 0.164, 0.3254, 0.9617], ["Zr", 0.5959, 0.3492, 0.8808], ["O", 0.6518, 0.3091, 0.9607], ["O", 0.5798, 0.7439, 0.8419], ["O", 0.1056, 0.6489, 0.7828], ["O", 0.7561, 0.3196, 0.8633], ["O", 0.4599, 0.1995, 0.8553], ["O", 0.4908, 0.0157, 0.6168], ["O", 0.7745, 0.5241, 0.9028], ["O", 0.0036, 0.9851, 0.6187], ["O", 0.856, 0.6918, 0.6212], ["O", 0.7869, 0.1651, 0.6203], ["Zr", 0.8548, 0.5079, 0.6457], ["O", 0.0892, 0.1719, 0.771], ["O", 0.3713, 0.3806, 0.6641], ["O", 0.915, 0.4488, 0.679], ["O", 0.9819, 0.448, 0.9614], ["O", 0.1324, 0.2447, 0.9084], ["O", 0.4511, 0.6962, 0.7709], ["O", 0.5397, 0.2121, 0.6637], ["O", 0.1827, 0.3542, 0.6196], ["Zr", 0.9205, 0.5488, 0.934], ["O", 0.9194, 0.8139, 0.9078], ["O", 0.6684, 0.5043, 0.6586], ["O", 0.8658, 0.6409, 0.9613], ["O", 0.6706, 0.3326, 0.6204], ["O", 0.5497, 0.1204, 0.7653], ["O", 0.4649, 0.994, 0.9633], ["O", 0.4541, 0.2908, 0.9122], ["O", 0.4633, 0.5003, 0.9605], ["O", 0.5836, 0.5217, 0.8706], ["O", 0.8464, 0.0838, 0.9137], ["Nb", 0.6273, 0.1311, 0.6397], ["O", 0.7709, 0.9934, 0.7588], ["Zr", 0.4427, 0.9099, 0.884], ["Zr", 0.5001, 0.6789, 0.9369], ["Zr", 0.4204, 0.5723, 0.8669], ["O", 0.1762, 0.581, 0.7275], ["O", 0.179, 0.8425, 0.966], ["O", 0.5361, 0.8689, 0.723], ["O", 0.9779, 0.9973, 0.9605], ["Nb", 0.3, 0.493, 0.6434], ["O", 0.6607, 0.7437, 0.9068], ["Nb", 0.7818, 0.2037, 0.886], ["O", 0.8329, 0.7919, 0.6747], ["O", 0.9067, 0.3508, 0.9107], ["O", 0.8314, 0.1506, 0.965]]}, "definitions": "The barrier for holes is the channel's valence edge less the insulator's, and that for electrons is the insulator's conduction edge less the channel's. By our own rule, the glass's valence edge passes over one filled level for every 20 anions, which in oxides usually puts it 0.2 to 0.7 eV under the highest, and with nitrogen can put it further. Its conduction edge passes over up to as many empty levels that are spread over fewer than ten atoms.", "run_times": ["r²SCAN and HSE06 on the channel's crystal (4 atoms): 11 s on 16 vCPUs (Intel Xeon).", "melt, quench and vibrations of the glass with PET-MAD, 6 runs (104 atoms): 1,375 to 3,407 s each on 4 vCPUs (AMD EPYC).", "r²SCAN relaxation of the glass in the DFT code, 6 runs (104 atoms): 131 to 710 s each on 16 vCPUs (AMD EPYC, Intel Xeon).", "levels of the glass in the DFT code, once with HSE06 and twice with dielectric-dependent PBE0, 6 runs (104 atoms): 234 to 483 s each on 16 vCPUs (AMD EPYC, Intel Xeon).", "melt and quench of the insulator on the channel with PET-MAD, 10 runs (281 atoms): 686 to 1,755 s each on 16 vCPUs (AMD EPYC, Intel Xeon).", "r²SCAN relaxation of the stack in the DFT code, 10 runs (371 atoms): 655 to 1,370 s each on 16 vCPUs (Intel Xeon)."]}